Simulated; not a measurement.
{"what": "the N 1s, Ga 2p and Al 2p XPS lines at a defect", "defect": "interstitial H", "place": "2.5 Å into the Al₀.₂₅Ga₀.₇₅N from interface 1, the Ga face, (0001), of GaN under Al₀.₂₅Ga₀.₇₅N", "stack": "Al₀.₂₅Ga₀.₇₅N on GaN(0001)", "series": ["XPS lines: interstitial H in a stack of Al₀.₂₅Ga₀.₇₅N on GaN(0001), by its depth at interface 1, the Ga face, (0001), of GaN under Al₀.₂₅Ga₀.₇₅N"], "model": "The clean cell has 320 atoms and is 12.7 × 11.0 Å in the plane. It repeats 13 Å of GaN and 13 Å of Al₀.₂₅Ga₀.₇₅N, with no vacuum. The cell is a coherent (0001) superlattice of 13 Å of GaN and 13 Å of Al₀.₂₅Ga₀.₇₅N, with GaN's r²SCAN lattice constant in the plane (a = 3.184 Å). The Al₀.₂₅Ga₀.₇₅N is stretched by 0.7%. An alloy is ordered, so that each site's four neighbours have their sublattice's mean composition, and its band edges differ somewhat from a random one's. The stack has no carriers to screen its interfaces' polarisation charges, so each layer has a field, and there is no electron gas. It was built from the ideal lattices, and r²SCAN relaxed its atoms and its period.", "method": "XPS binding energies by ΔSCF in VASP 6.6.1, with plane waves to 420 eV and PAW potentials, in the screened hybrid HSE06, the meta-GGA r²SCAN and the GGA PBEsol, each self-consistent. A binding energy is the total energy with one core electron taken from one atom, less the ground state's, with the atoms held. The valence electrons relax about the hole. The hole is spherical and has no spin, and the other core electrons are frozen, so there are no multiplets, spin–orbit splittings, satellites or widths. The structures were relaxed beforehand in our DFT code's HSE06. The runs have the one k-point (¼, ¼, ¼). The electron leaves the cell, and the hole's periodic images are removed by this study's own solution of Komsa and Pasquarello's model, with the layers' calculated optical permittivities. That leaves a lone hole at its nearest interface, with the thick layer on each side going on for ever, and with any layer of under 8.5 Å between them as it is. No layer has free carriers. The defect has the lowest form that a search found near its site, from starts that were built by rule or proposed by learned potentials. It's named as it was built, and its bonds show what it became. Only a few of the added and near atoms have a hole. Most near ones were picked for a bond to an added atom or for the largest change of their potential in our DFT code, so they aren't typical. Each charge has the spin that a search for lower electronic states found in our DFT code, and keeps it with the hole. Of the charges that stayed at the defect, those given are up to three that HSE06 has lowest as the Fermi level crosses the gap of GaN, with the one at its top, and the neutral one of a bare O vacancy. None under −4 was tried, and those over +4 only for some impurities and added protons. The defect's own images are removed by that model too, with static permittivities, and its cell is lined up with the clean stack at the far atoms. The PAW files are Al_GW, Ga_d, H and N. VASP's warning from BRMIX comes once, as a charged cell's run starts from neutral atoms' densities, and is harmless there. Where mixing didn't settle, a run went on by direct minimisation, and any error from FEXCP is that first try's.", "known_errors": "Against measurements, this study's HSE06 values (r²SCAN's at metals) were off on average by 0.32 eV (28.4%) in 55 shifts of atoms at interfaces or defects (with the right sign in 50 of the 51 of 0.3 eV or more), 0.33 eV (12.1%) in 16 shifts between layers (with the right sign in 16 of the 16 of 0.3 eV or more) and 0.42 eV (42% of a typical shift of 1 eV) in 38 lines counted from another element's or from a metal's Fermi level. Our marks are 25% with nine right signs in ten for each of the first two groups, and 0.5 eV for the third. By those, the first misses. Without GeO₂'s values, whose miss led us to change Ge's PAW file, the first group was 0.29 eV (26.6%) off, and the first misses. 49 more measured values have no calculated one. A measured peak's assignment to a bonding is itself often inferred, and some were measured on another shell, as Ga's and Ge's 3d. Of the shifts in the first two groups, Ga's 6 were 0.39 eV (55%) off, too small. As a test of the frozen core, HSE06's shifts between gas molecules were set against all-electron ΔSCF in PySCF: N 1s was, on average over 5 shifts, 0.07 eV (2%) off; Ga 2p was, on average over 2 shifts, 0.08 eV (5%) too large; Al 2p was, on average over 2 shifts, 0.15 eV (12%) off. In r²SCAN, a cell of twice the area moved six shifts in three clean stacks by up to 0.04 eV (4% of a shift of 1 eV), and a 4 × 4 mesh of k-points by up to 0.01. A shift between two layers includes this model's interface dipole. Its error can only be judged from the band offsets, which have the functional's own error too. Over this study's defects the size checks average 0.02, 0.03 and 0.07 eV at charges 0, ±1 and ±2 (about 9, 3 and 6% of the initial-state changes), though far-reaching forms have none. At ±3 and ±4, where few have one, the correction for the defect's images averages 0.4 eV (25%). No higher charge has one, so those are the least sure. ", "conventions": "A shift is positive where the binding energy is higher, and counts from a layer's mean line in the clean stack: N 1s and Ga 2p from that of the GaN and Al 2p from that of the Al₀.₂₅Ga₀.₇₅N. A mean line is that of the layer's regular inner atoms, with their mean initial state and the mean screening of up to three of them. A shift's initial-state part is that of the core's Kohn–Sham level in the ground state, and its final-state part is the rest, which comes from how the hole is screened. Each binding energy is calculated as a difference from the same line in a gas, and put on an absolute scale by the measured N 1s at 405.56 eV in NH₃ (as given in Huang, J. Chem. Theory Comput., 20, 7990, 2024) and Al 2p at 79.33 eV in Al(C₅H₇O₂)₃ (as given in Schaaf, Lawrence Berkeley Laboratory preprint LBL-4176, 1975, on an old scale that is probably about 0.2 eV low). A shift uses no measured value. The valence edge of GaN is its bulk's, at the layer's middle in the clean stack, in each functional's own bands, and a crystal's includes spin–orbit coupling. Its distance from this cell's last filled level is our DFT code's, with r²SCAN's for PBEsol. A measurement from the Fermi level is higher by that level's height over the edge. An IAO charge is an atom's charge in our DFT code's intrinsic atomic orbitals, in HSE06, without the hole. Atoms keep their numbers in the clean stack. A depth counts from the plane that divides two layers, which an interface's own atoms can lie on either side of. Interface 1 is the Ga face, (0001), of GaN under Al₀.₂₅Ga₀.₇₅N. Interface 2 is the N face, (000-1), of GaN against Al₀.₂₅Ga₀.₇₅N. Added atoms follow the last. A change is an atom's binding energy with the defect, less its own in the clean stack. Places in Å count from the defect's centre, with z across the layers. A size check is what a cell of twice the area, relaxed again, would add to a line's initial-state part, going by the potential at that atom in our DFT code's HSE06. The values don't include it.", "mean_lines_of_the_clean_stack": [{"line": "Ga 2p", "layer": "GaN", "inner_atoms": 48, "of_which_a_hole_counts_in_the_mean": 1, "shift_eV": "the zero", "Ga 2p binding energy from the valence edge of GaN, less that of gaseous GaCl₃ from the vacuum, eV": {"HSE06": -11.14, "r²SCAN": -10.56, "PBEsol": -10.24}, "standard_deviation_of_their_initial_state_shifts_in_PBEsol_eV": 0.02, "slope_of_the_layer's_initial_state_shifts_along_z_in_PBEsol_eV_per_nm": 0.08, "part of the line that is screening by the other layers, in the continuum model, eV": 0.0}, {"line": "N 1s", "layer": "GaN", "inner_atoms": 48, "of_which_a_hole_counts_in_the_mean": 1, "shift_eV": "the zero", "N 1s binding energy from the valence edge of GaN, eV": {"HSE06": 395.25, "r²SCAN": 395.71, "PBEsol": 396.17}, "standard_deviation_of_their_initial_state_shifts_in_PBEsol_eV": 0.02, "slope_of_the_layer's_initial_state_shifts_along_z_in_PBEsol_eV_per_nm": 0.08, "part of the line that is screening by the other layers, in the continuum model, eV": 0.0}, {"line": "Al 2p", "layer": "Al₀.₂₅Ga₀.₇₅N", "inner_atoms": 12, "of_which_a_hole_counts_in_the_mean": 1, "shift_eV": "the zero", "Al 2p binding energy from the valence edge of GaN, eV": {"HSE06": 71.57, "r²SCAN": 72.12, "PBEsol": 72.41}, "standard_deviation_of_their_initial_state_shifts_in_PBEsol_eV": 0.02, "slope_of_the_layer's_initial_state_shifts_along_z_in_PBEsol_eV_per_nm": -0.09, "part of the line that is screening by the other layers, in the continuum model, eV": 0.0}, {"line": "Ga 2p", "layer": "Al₀.₂₅Ga₀.₇₅N", "inner_atoms": 36, "of_which_a_hole_counts_in_the_mean": 1, "shift_eV": {"HSE06": 0.1, "r²SCAN": 0.1, "PBEsol": 0.1}, "Ga 2p binding energy from the valence edge of GaN, less that of gaseous GaCl₃ from the vacuum, eV": {"HSE06": -11.04, "r²SCAN": -10.46, "PBEsol": -10.14}, "standard_deviation_of_their_initial_state_shifts_in_PBEsol_eV": 0.02, "slope_of_the_layer's_initial_state_shifts_along_z_in_PBEsol_eV_per_nm": -0.09, "part of the line that is screening by the other layers, in the continuum model, eV": 0.0}, {"line": "N 1s", "layer": "Al₀.₂₅Ga₀.₇₅N", "inner_atoms": 48, "of_which_a_hole_counts_in_the_mean": 1, "shift_eV": {"HSE06": -0.06, "r²SCAN": -0.05, "PBEsol": -0.06}, "N 1s binding energy from the valence edge of GaN, eV": {"HSE06": 395.19, "r²SCAN": 395.66, "PBEsol": 396.1}, "standard_deviation_of_their_initial_state_shifts_in_PBEsol_eV": 0.03, "slope_of_the_layer's_initial_state_shifts_along_z_in_PBEsol_eV_per_nm": -0.09, "part of the line that is screening by the other layers, in the continuum model, eV": 0.0}], "the_same_atoms_in_the_clean_stack": [{"atom": "N193", "place": "3.5 Å into the Al₀.₂₅Ga₀.₇₅N from interface 1", "bonds_angstrom": {"Al177": 1.895, "Ga221": 1.951, "Ga213": 1.952, "Ga217": 1.952}, "iao_charge": -0.91, "N 1s shift, eV": {"HSE06": -0.08, "r²SCAN": -0.07, "PBEsol": -0.08}, "parts_of_PBEsol's_shift_eV": {"initial_state": -0.21, "final_state": 0.13}}, {"atom": "Ga185", "place": "1.6 Å into the Al₀.₂₅Ga₀.₇₅N from interface 1", "bonds_angstrom": {"N161": 1.945, "N165": 1.956, "N174": 1.956, "N201": 1.957}, "iao_charge": 0.85, "Ga 2p shift, eV": {"HSE06": 0.12, "r²SCAN": 0.12, "PBEsol": 0.11}, "parts_of_PBEsol's_shift_eV": {"initial_state": 0.08, "final_state": 0.03}}, {"atom": "Al177", "place": "1.6 Å into the Al₀.₂₅Ga₀.₇₅N from interface 1", "bonds_angstrom": {"N193": 1.895, "N165": 1.901, "N173": 1.901, "N169": 1.901}, "iao_charge": 1.08, "Al 2p shift, eV": {"HSE06": 0.06, "r²SCAN": 0.06, "PBEsol": 0.05}, "parts_of_PBEsol's_shift_eV": {"initial_state": 0.06, "final_state": -0.01}}], "with_the_defect": [{"charge": "+1", "net_spin_moment_mu_B": 0, "Fermi levels at which our DFT code's HSE06 has it lowest of the charges that stayed at the defect, in eV over the valence edge of GaN where that layer comes nearest, in a gap of 3.21 eV": [0.0, 2.74], "place": "2.7 Å into the Al₀.₂₅Ga₀.₇₅N from interface 1", "new_bonds_angstrom": {"N129–Al177": 2.13, "N193–H321": 1.01}, "broken_bonds_angstrom": {"Al177–N193": 3.04}, "atoms_with_a_hole": [{"atom": "N193", "which": "bonded to the added H", "place": "3.7 Å into the Al₀.₂₅Ga₀.₇₅N from interface 1", "bonds_angstrom": {"H321": 1.006, "Ga221": 1.952, "Ga217": 1.952, "Ga213": 1.952}, "iao_charge": -0.8, "N 1s shift, eV": {"HSE06": 1.18, "r²SCAN": 1.2, "PBEsol": 1.04}, "parts_of_PBEsol's_shift_eV": {"initial_state": 0.63, "final_state": 0.41}, "change_eV": {"HSE06": 1.26, "r²SCAN": 1.27, "PBEsol": 1.12}, "parts_of_PBEsol's_change_eV": {"initial_state": 0.84, "final_state": 0.28}, "size_check_eV": 0.04}, {"atom": "Ga185", "which": "3.4 Å from the defect's centre", "place": "1.6 Å into the Al₀.₂₅Ga₀.₇₅N from interface 1", "bonds_angstrom": {"N161": 1.942, "N201": 1.954, "N174": 1.957, "N165": 1.962}, "iao_charge": 0.86, "Ga 2p shift, eV": {"HSE06": 0.44, "r²SCAN": 0.42, "PBEsol": 0.4}, "parts_of_PBEsol's_shift_eV": {"initial_state": 0.37, "final_state": 0.03}, "change_eV": {"HSE06": 0.32, "r²SCAN": 0.3, "PBEsol": 0.29}, "parts_of_PBEsol's_change_eV": {"initial_state": 0.28, "final_state": 0.01}, "size_check_eV": 0.05}, {"atom": "Al177", "which": "2.0 Å from the defect's centre", "place": "0.7 Å into the Al₀.₂₅Ga₀.₇₅N from interface 1", "bonds_angstrom": {"N173": 1.852, "N169": 1.852, "N165": 1.852, "N129": 2.134}, "iao_charge": 1.08, "Al 2p shift, eV": {"HSE06": 1.04, "r²SCAN": 0.98, "PBEsol": 0.93}, "parts_of_PBEsol's_shift_eV": {"initial_state": 0.99, "final_state": -0.06}, "change_eV": {"HSE06": 0.98, "r²SCAN": 0.93, "PBEsol": 0.88}, "parts_of_PBEsol's_change_eV": {"initial_state": 0.93, "final_state": -0.05}, "size_check_eV": 0.04}], "near_atoms_angstrom": {"H321": [0.0, 0.0, 0.0], "N193": [0.0, 0.0, 1.01], "Al177": [0.0, 0.0, -2.04], "Ga213": [-1.63, -0.94, 1.49], "Ga221": [1.64, -0.94, 1.49], "Ga217": [0.0, 1.89, 1.49], "N165": [-1.59, -0.92, -1.82], "N173": [1.6, -0.92, -1.82], "N169": [0.0, 1.84, -1.82], "N201": [-3.18, 0.03, 0.82], "N207": [-1.56, -2.77, 0.82], "N199": [1.57, -2.77, 0.82], "N197": [-1.61, 2.74, 0.82], "N202": [3.18, 0.03, 0.82], "N206": [1.62, 2.74, 0.82], "Ga185": [-3.18, 0.01, -1.13], "Ga191": [-1.58, -2.76, -1.13]}, "PBEsol's initial-state changes of the near atoms' lines, with no hole, eV": {"N193 1s": 0.84, "Al177 2p": 0.93, "Ga213 2p": 0.29, "Ga221 2p": 0.29, "Ga217 2p": 0.29, "N165 1s": 0.4, "N173 1s": 0.4, "N169 1s": 0.4, "N201 1s": 0.29, "N207 1s": 0.28, "N199 1s": 0.28, "N197 1s": 0.29, "N202 1s": 0.29, "N206 1s": 0.29, "Ga185 2p": 0.28, "Ga191 2p": 0.28}}, {"charge": "−1", "net_spin_moment_mu_B": 0, "Fermi levels at which our DFT code's HSE06 has it lowest of the charges that stayed at the defect, in eV over the valence edge of GaN where that layer comes nearest, in a gap of 3.21 eV": [2.74, 3.21], "place": "2.3 Å into the Al₀.₂₅Ga₀.₇₅N from interface 1", "new_bonds_angstrom": {"Ga184–H321": 1.83, "Ga185–H321": 1.83, "Ga191–H321": 1.83}, "atoms_with_a_hole": [{"atom": "N193", "which": "3.9 Å from the defect's centre", "place": "3.5 Å into the Al₀.₂₅Ga₀.₇₅N from interface 1", "bonds_angstrom": {"Al177": 1.906, "Ga221": 1.948, "Ga217": 1.949, "Ga213": 1.963}, "iao_charge": -0.91, "N 1s shift, eV": {"HSE06": -0.37, "r²SCAN": -0.35, "PBEsol": -0.35}, "parts_of_PBEsol's_shift_eV": {"initial_state": -0.47, "final_state": 0.12}, "change_eV": {"HSE06": -0.3, "r²SCAN": -0.28, "PBEsol": -0.27}, "parts_of_PBEsol's_change_eV": {"initial_state": -0.26, "final_state": -0.01}, "size_check_eV": -0.01}, {"atom": "Ga185", "which": "bonded to the added H", "place": "1.6 Å into the Al₀.₂₅Ga₀.₇₅N from interface 1", "bonds_angstrom": {"H321": 1.827, "N165": 1.985, "N174": 1.985, "N201": 1.992, "N161": 2.024}, "iao_charge": 0.82, "Ga 2p shift, eV": {"HSE06": -0.6, "r²SCAN": -0.6, "PBEsol": -0.58}, "parts_of_PBEsol's_shift_eV": {"initial_state": -0.61, "final_state": 0.03}, "change_eV": {"HSE06": -0.72, "r²SCAN": -0.72, "PBEsol": -0.7}, "parts_of_PBEsol's_change_eV": {"initial_state": -0.7, "final_state": 0.0}, "size_check_eV": 0.0}, {"atom": "Al177", "which": "3.8 Å from the defect's centre", "place": "1.6 Å into the Al₀.₂₅Ga₀.₇₅N from interface 1", "bonds_angstrom": {"N165": 1.858, "N173": 1.898, "N169": 1.9, "N193": 1.906}, "iao_charge": 1.08, "Al 2p shift, eV": {"HSE06": -0.46, "r²SCAN": -0.45, "PBEsol": -0.43}, "parts_of_PBEsol's_shift_eV": {"initial_state": -0.42, "final_state": -0.01}, "change_eV": {"HSE06": -0.53, "r²SCAN": -0.51, "PBEsol": -0.48}, "parts_of_PBEsol's_change_eV": {"initial_state": -0.48, "final_state": 0.0}, "size_check_eV": 0.01}], "near_atoms_angstrom": {"H321": [0.0, 0.0, 0.0], "Ga185": [0.0, 1.72, -0.62], "Ga184": [-1.49, -0.86, -0.62], "Ga191": [1.49, -0.86, -0.62], "N207": [1.66, -0.96, 1.36], "N200": [-1.66, -0.96, 1.36], "N201": [0.0, 1.92, 1.36], "N165": [1.7, 0.98, -1.34], "N174": [-1.7, 0.98, -1.34], "N172": [0.0, -1.96, -1.34], "Ga220": [0.0, -1.83, 1.9], "Ga213": [1.59, 0.92, 1.9], "Ga222": [-1.59, 0.92, 1.9], "Ga156": [0.0, -1.86, -3.25], "Ga149": [1.61, 0.93, -3.26], "Ga158": [-1.61, 0.93, -3.26], "Al177": [3.2, 1.85, -0.68], "Al178": [-3.2, 1.85, -0.68], "N193": [3.18, 1.84, 1.22]}, "PBEsol's initial-state changes of the near atoms' lines, with no hole, eV": {"Ga185 2p": -0.7, "Ga184 2p": -0.73, "Ga191 2p": -0.69, "N207 1s": -0.55, "N200 1s": -0.55, "N201 1s": -0.55, "N165 1s": -0.8, "N174 1s": -0.8, "N172 1s": -0.79, "Ga220 2p": -0.33, "Ga213 2p": -0.33, "Ga222 2p": -0.33, "Ga156 2p": -0.47, "Ga149 2p": -0.47, "Ga158 2p": -0.47, "Al178 2p": -0.48}}], "agreement_of_the_functionals_on_the_changes": {"margin": 0.1, "all methods": {"on_each_atom's_sign": {"agree": 6, "disagree": 0}, "on_each_pair's_order": {"agree": 15, "disagree": 0}}, "r²SCAN against HSE06": {"on_each_atom's_sign": {"agree": 6, "disagree": 0}, "on_each_pair's_order": {"agree": 15, "disagree": 0}, "mean_difference": -0.00333, "mean_absolute_difference_as_percent_of_the_mean_size": 2.9, "mean_absolute_difference_in_changes_between_atoms_as_percent_of_their_mean_size": 3.2}, "PBEsol against HSE06": {"on_each_atom's_sign": {"agree": 6, "disagree": 0}, "on_each_pair's_order": {"agree": 15, "disagree": 0}, "mean_difference": -0.0283, "mean_absolute_difference_as_percent_of_the_mean_size": 9.0, "mean_absolute_difference_in_changes_between_atoms_as_percent_of_their_mean_size": 9.2}}, "median minutes for one hole on 32 CPUs, with each functional starting from the last one's orbitals": {"PBEsol": 10.5, "r²SCAN": 7.7, "HSE06": 109.5}, "run_times": ["single points of the ground state in VASP, in PBEsol, then r²SCAN, then HSE06, 3 runs (320 to 321 atoms): 9,010 to 9,814 s each on 32 vCPUs (AMD EPYC).", "single points with a core hole in VASP, in PBEsol, then r²SCAN, then HSE06, 14 runs (320 to 321 atoms): 5,582 to 10,749 s each on 32 vCPUs (AMD EPYC, Intel Xeon)."]}